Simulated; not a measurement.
{"title": "SiH₂(g) → SiH₂*, at the two atoms of one dimer (bare C and bare C) on otherwise H-covered diamond(001)-2×1", "sort": "addition to dangling bonds", "process": "epitaxy on diamond from the vapour, or its doping, pretreatment or contamination", "equation": "SiH₂(g) → SiH₂*", "surface": "H-covered diamond(001)-2×1: rows of dimers, eight to a cell. Each dangling bond bears H, except at the reacting site. The site is the two atoms of one dimer (C and C), which are bare. What it costs to uncover a site isn't counted. In the equation, * marks a group on the surface.", "molecules": ["silylene"], "series": [{"series": "addition to dangling bonds, as the crystal changes (reaction: SiH₂(g) → SiH₂*; face: (001)-2×1; cover of the other sites: H; site: the two atoms of one dimer)", "what_changes": "the crystal", "here": "diamond, at the two atoms of one dimer (bare C and bare C)"}, {"series": "addition to dangling bonds, as the reaction changes (crystal: diamond; face: (001)-2×1; cover of the other sites: H; at the two atoms of one dimer (bare C and bare C))", "what_changes": "the reaction", "here": "SiH₂(g) → SiH₂*"}, {"series": "addition to dangling bonds, as the face changes (reaction: SiH₂(g) → SiH₂*; crystal: diamond; cover of the other sites: H)", "what_changes": "the face", "here": "(001)-2×1, at the two atoms of one dimer (bare C and bare C)"}], "method": {"slab": "The slab has 7 atomic layers, and was built at the bulk's r²SCAN+rVV10 lattice constants. Its lowest two layers are held, as is the underside's ending of H on dimers. The top's reconstruction and cover were chosen, and weren't tested against others. For this record DFT relaxed all but the 48 held atoms of the slab's 142 (C₁₁₂H₃₀), in a periodic cell of 10.06 by 10.06 Å at 90° (1.01 nm²) that is 22.5 Å high.", "dft": "Plane-wave PAW DFT in our DFT code, with a cutoff of 510 eV (around which the plane waves fade out), a 2×2 mesh of k-points shifted from Γ by 0.5 and 0.5 of a step, Gaussian smearing of 0.02 eV and a dipole correction. Each gas is one molecule in a box, at the same cutoff. Structures were converged on r²SCAN+rVV10's own forces, to 0.03 eV/Å unless a doubt says otherwise, by our optimiser, in which a learned potential only chooses the next point. Each energy is then a single point with a search for lower electronic states, magnetic ones included. The values in HSE06-D3(BJ), rev-vdW-DF2, RPBE and ωB97M-V are such single points on r²SCAN+rVV10's structures, and not those methods' own minima or saddles. RPBE has no dispersion term, so can put a state that dispersion binds, as it does a large adsorbed molecule, far too high.", "search": "Paths were searched with the potential PET-MAD (PET-MAD-S 1.6, learned from r²SCAN without spin), with D3(BJ) added. From 1 choice of reacting atoms it relaxed 80 poses with the bonds half made, tried to climb from 1 of them to saddles, and drove the bonds from 10 other starts, and found 5 paths, repeats included. One of the lowest paths was then tried in DFT. A lower path, or another reaction altogether, may exist. Any barrier between the gas and the path's start wasn't searched for in DFT.", "clusters": "A value “on a cluster” is the slab's in ωB97M-V, plus the named method's less ωB97M-V's on C9H14Si, which is cut from each structure around the reacting atoms, with H on its 12 cut bonds. A gas is its own cluster. Those runs are our DFT code's, all-electron and scalar-relativistic, with the functionals in x2c-TZVPPall with added diffuse functions, and with no counterpoise correction. CCSD(T) is on restricted Hartree–Fock orbitals, with a frozen core and frozen natural orbitals, in x2c-TZVPPall, and MP2 adds the step to x2c-QZVPPall with diffuse functions, without extrapolating. Whatever the cluster leaves out, such as most of a molecule's binding by dispersion, stays the hybrid's. As a test of the cut, the change from r²SCAN+rVV10 to ωB97M-V in the reaction energy differs by 0.11 eV between cluster and slab, or 3% of that value.", "zero_point_terms": "They are harmonic, from the vibrations of 9 atoms at and around the reacting bonds, with all the others held. Each is for r²SCAN+rVV10's own states, and needn't suit a method whose value is between others."}, "known_errors": ["This sort of step missed our check against measurements. Against the measured activation energy of acetylene's sticking on Si(001), with zero-point terms added and the lowest of our mechanisms, r²SCAN+rVV10 was 0.50 eV too low (311% of its size). On the same structures the error was 0.48 eV (302%) in HSE06-D3(BJ), 0.41 eV (255%) in rev-vdW-DF2, 0.01 eV (6%) in RPBE. An apparent activation energy of sticking is only a rough measure of the saddle's energy from the gas.", "In 94 random steps of this kind, a second search with two to four times the tries found a path more than 0.1 eV lower, or one with no barrier, in 6, where barriers averaged 1.0 eV. Six slower ones hadn't ended, and neither search can find a mechanism that wasn't among its routes.", "On our structures, mostly of non-metals, VASP's single points repeated 133 of r²SCAN+rVV10's barriers to 0.008 eV on average (1% of their mean size), and 159 reaction energies to 0.012 eV (1%). A finer k-mesh moved such values by under 0.01 eV on average (under 1%), and by 0.17 eV at most.", "Energies are electronic ones, extrapolated to no smearing, with no zero-point, thermal or entropy terms and no spin–orbit coupling. They hold for this slab and coverage, and the slab's size wasn't varied for this case."], "doubts": ["Some of these results are doubtful; see the notes after them."], "reacting_bonds": {"site_and_mechanism": "the Si atom bridges the two sites", "bonds_to_form": ["Si143–C6", "Si143–C7"]}, "outcome": "No barrier was found along this path. DFT followed it downhill to the reacted state. It starts 0.54 eV below the reactants apart, with the gas's nearest atom 2.8 Å from one of the surface's.", "values": [{"quantity": "barrier from the path's start to its end", "definition": "No saddle was found, in r²SCAN+rVV10. The other methods didn't test that.", "eV": {"r²SCAN+rVV10": 0.0}}, {"quantity": "reaction energy", "definition": "The energy of the path's end less that of the reactants apart. It's negative where the step releases energy. The product is the minimum in which this path ends, and may not be the lowest.", "eV": {"r²SCAN+rVV10": -4.2, "CCSD(T) on a cluster": -3.92, "HSE06-D3(BJ)": -4.24, "rev-vdW-DF2": -3.81, "RPBE": -3.19, "ωB97M-V": -4.04}, "agreement": "The slab's 4 methods with dispersion agree on the sign, and span 0.43 eV, or 10% of r²SCAN+rVV10's value. RPBE, without dispersion, has the same sign as r²SCAN+rVV10.", "zero_point_term_to_add_eV": {"r²SCAN+rVV10": 0.18}}], "states": {"about": "All of these are r²SCAN+rVV10's, unless a key names another method. An atom's number is its place in the cell, and a bonded neighbour is any atom within about 1.3 times the sum of the covalent radii, which at a saddle can be a mere contact. Energies count from the surface before the step, with any arriving gas far away. Stiff vibrations are the harmonic ones above 1300 cm⁻¹, of the atoms around the reacting bonds alone. A slab's gap and edges are those of the whole thin slab at its k-points, surface states and underside included, so they aren't the material's own. Those points omit Γ, so they can overstate even the slab's gap, and serve only to compare states. Where a molecule has no bound empty level, its LUMO is a state of its box. The dipole is the whole cell's, and is positive where its positive end is on top.", "in_order": [{"state": "the surface before the step", "is": "a minimum", "stiff_vibrations_per_cm": [1385], "bonded_neighbours_Å": {"C6": "C7 1.39, C26 1.52, C22 1.52", "C7": "C6 1.39, C27 1.52, C23 1.52"}, "bader_charges_e": {"C6": -0.1, "C7": -0.1}, "gap_eV": {"r²SCAN+rVV10": 2.7, "HSE06-D3(BJ)": 3.6}, "band_edges_from_the_vacuum_eV": {"r²SCAN+rVV10": {"highest_filled": -4.63, "lowest_empty": -1.93}, "HSE06-D3(BJ)": {"highest_filled": -5.03, "lowest_empty": -1.43}}, "dipole_e_Å": -0.06}, {"state": "the arriving gas", "is": "a molecule of SiH₂", "stiff_vibrations_per_cm": [2040, 2044], "bonded_neighbours_Å": {"Si143": "H145 1.52, H144 1.52"}, "bader_charges_e": {"Si143": 1.38}, "homo_lumo_gap_eV": {"r²SCAN+rVV10": 2.58, "HSE06-D3(BJ)": 3.01}}, {"state": "the path's start", "is": "no minimum, but the point from which DFT's free relaxation began, as the potential's search placed it", "energy_eV": -0.54, "lengths_Å": {"Si143–C6": 3.43, "Si143–C7": 3.86}}, {"state": "the path's end", "is": "a minimum", "energy_eV": -4.2, "lengths_Å": {"Si143–C6": 1.85, "Si143–C7": 1.85}, "stiff_vibrations_per_cm": [2230, 2242], "bonded_neighbours_Å": {"C6": "C22 1.54, C26 1.54, C7 1.70, Si143 1.85", "C7": "C27 1.54, C23 1.54, C6 1.70, Si143 1.85", "Si143": "H145 1.48, H144 1.48, C7 1.85, C6 1.85"}, "bader_charges_e": {"C6": -0.74, "C7": -0.74, "Si143": 2.71, "sum over the atoms from the gas": 1.32}, "gap_eV": {"r²SCAN+rVV10": 4.23, "HSE06-D3(BJ)": 4.72}, "dipole_e_Å": 0.03}]}, "structures": {"about": "Positions in Å of the reacting groups and the atoms that hold them, with the vacuum along +z. The slab is periodic in its plane, so two bonded atoms may be printed a cell apart. The minima and saddles are r²SCAN+rVV10's.", "the path's start": "C6 4.33 3.78 12.07; C7 5.73 3.78 12.06; C22 3.86 2.49 11.41; C23 6.20 2.49 11.40; C26 3.86 5.06 11.40; C27 6.21 5.06 11.40; Si143 3.94 4.29 15.44; H144 4.84 3.41 16.31; H145 4.81 5.51 15.75", "the path's end": "C6 4.18 3.77 12.18; C7 5.88 3.77 12.18; C22 3.86 2.49 11.39; C23 6.21 2.49 11.39; C26 3.86 5.05 11.39; C27 6.21 5.05 11.39; Si143 5.03 3.77 13.83; H144 5.03 2.56 14.68; H145 5.03 4.98 14.68"}, "notes_on_the_results": {"doubts": ["The single point of the arriving gas has a force of 0.24 eV/Å, where the run that made its structure had 0.01."]}, "run_times": ["relaxations with the learned potential PET-MAD and D3(BJ) (142 atoms): 45 s on 8 vCPUs (AMD EPYC).", "search for the step's paths with the learned potential PET-MAD and D3(BJ) (145 atoms): 818 s on 16 vCPUs (AMD EPYC).", "r²SCAN+rVV10 relaxation in our DFT code, with the learned potential PET-MAD choosing the steps (142 atoms): 95 s on 16 vCPUs (Intel Xeon).", "r²SCAN+rVV10 single point in our DFT code, with a search for lower electronic states, 3 runs (142 to 145 atoms): 113 to 215 s each on 16 vCPUs (AMD EPYC, Intel Xeon).", "r²SCAN+rVV10 relaxation of a molecule in our DFT code, with the learned potential PET-MAD choosing the steps (3 atoms): 16 s on 8 vCPUs (AMD EPYC).", "r²SCAN+rVV10 single point of a molecule in our DFT code, with a search for lower electronic states (3 atoms): 55 s on 8 vCPUs (AMD EPYC).", "r²SCAN+rVV10 search for saddles and their ends in our DFT code, with the learned potential PET-MAD choosing the steps (145 atoms): 172 s on 16 vCPUs (AMD EPYC).", "rev-vdW-DF2 single point of a molecule in our DFT code, with a search for lower electronic states (3 atoms): 14 s on 8 vCPUs (AMD EPYC).", "RPBE single point of a molecule in our DFT code, with a search for lower electronic states (3 atoms): 8 s on 8 vCPUs (AMD EPYC).", "HSE06-D3(BJ) single point of a molecule in our DFT code, with a search for lower electronic states (3 atoms): 20 s on 8 vCPUs (AMD EPYC).", "ωB97M-V single point of a molecule in our DFT code, with a search for lower electronic states (3 atoms): 45 s on 8 vCPUs (AMD EPYC).", "rev-vdW-DF2 single point in our DFT code, with a search for lower electronic states, 2 runs (142 to 145 atoms): 54 to 162 s each on 16 vCPUs (AMD EPYC, Intel Xeon).", "RPBE single point in our DFT code, with a search for lower electronic states, 2 runs (142 to 145 atoms): 36 to 77 s each on 16 vCPUs (AMD EPYC).", "HSE06-D3(BJ) single point in our DFT code, with a search for lower electronic states, 2 runs (142 to 145 atoms): 17 to 19 s each on one H100.", "ωB97M-V single point in our DFT code, with a search for lower electronic states, 2 runs (142 to 145 atoms): 35 to 36 s each on one H100.", "r²SCAN+rVV10 force constants by finite differences in our DFT code, 2 runs (142 to 145 atoms): 322 to 422 s each on 16 vCPUs (AMD EPYC, Intel Xeon).", "r²SCAN+rVV10 force constants by finite differences in our DFT code (3 atoms): 43 s on 8 vCPUs (AMD EPYC).", "single points of a molecule or a capped cluster in HSE06-D3(BJ), ωB97M-V, r²SCAN+rVV10, in a triple-zeta basis, in our DFT code, 3 runs (3 to 24 atoms): 4 to 29 s each on 8 vCPUs (AMD EPYC, AMD EPYC 9755).", "CCSD(T) of a molecule or a capped cluster in a triple-zeta basis, with MP2 in a quadruple-zeta one, in our DFT code (21 atoms): 399 s on 16 vCPUs (Intel Xeon).", "CCSD(T) of a molecule or a capped cluster in a triple-zeta basis, with MP2 in a quadruple-zeta one, in our DFT code (3 atoms): 5 s on 8 vCPUs (AMD EPYC).", "CCSD(T) of a molecule or a capped cluster in a triple-zeta basis, with MP2 in a quadruple-zeta one, in our DFT code (24 atoms): 73 s on 32 vCPUs (AMD EPYC)."]}